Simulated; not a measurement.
{"title": "H₂S(g) → SH* + H*, at two bonded surface atoms (bare Ge and bare Ge) on otherwise H-covered Ge(110)", "sort": "dissociative adsorption", "process": "epitaxy on Ge from the vapour, or its doping, pretreatment or contamination", "equation": "H₂S(g) → SH* + H*", "surface": "H-covered Ge(110): unreconstructed. Each dangling bond bears H, except at the reacting site. The site is two bonded surface atoms (Ge and Ge), which are bare. What it costs to uncover a site isn't counted. In the equation, * marks a group on the surface.", "molecules": ["hydrogen sulfide"], "series": [{"series": "dissociative adsorption, as the reaction changes (crystal: Ge; face: (110); cover of the other sites: H; at two bonded surface atoms (bare Ge and bare Ge))", "what_changes": "the reaction", "here": "H₂S(g) → SH* + H*"}, {"series": "dissociative adsorption, as the crystal changes (reaction: H₂S(g) → SH* + H*; face: (110); cover of the other sites: H; site: two bonded surface atoms)", "what_changes": "the crystal", "here": "Ge, at two bonded surface atoms (bare Ge and bare Ge)"}, {"series": "dissociative adsorption, as the face changes (reaction: H₂S(g) → SH* + H*; crystal: Ge; cover of the other sites: H)", "what_changes": "the face", "here": "(110), at two bonded surface atoms (bare Ge and bare Ge)"}], "method": {"slab": "The slab has 5 atomic layers, and was built at the bulk's r²SCAN+rVV10 lattice constants. Its lowest layer is held, as is the underside's ending of H. The top's reconstruction and cover were chosen, and weren't tested against others. For this record DFT relaxed all but the 24 held atoms of the slab's 82 (Ge₆₀H₂₂), in a periodic cell of 12.00 by 11.31 Å at 90° (1.36 nm²) that is 25 Å high.", "dft": "Plane-wave PAW DFT in our DFT code, with a cutoff of 510 eV (around which the plane waves fade out), a 2×2 mesh of k-points shifted from Γ by 0.5 and 0.5 of a step, Gaussian smearing of 0.02 eV and a dipole correction. Each gas is one molecule in a box, at the same cutoff. Structures were converged on r²SCAN+rVV10's own forces, to 0.03 eV/Å unless a doubt says otherwise, by our optimiser, in which a learned potential only chooses the next point. Each energy is then a single point with a search for lower electronic states, magnetic ones included. The values in HSE06-D3(BJ), rev-vdW-DF2 and RPBE are such single points on r²SCAN+rVV10's structures, and not those methods' own minima or saddles. RPBE has no dispersion term, so can put a state that dispersion binds, as it does a large adsorbed molecule, far too high.", "search": "Paths were searched with the potential PET-MAD (PET-MAD-S 1.6, learned from r²SCAN without spin), with D3(BJ) added. From 2 choices of reacting atoms it relaxed 110 poses with the bonds half made, tried to climb from 16 of them to saddles, and drove the bonds from 10 other starts, and found 21 paths, repeats included. 2 of the lowest paths were then tried in DFT. The record gives one that runs downhill from the gas if there is one, and otherwise the lowest, preferring those without side reactions. Each saddle has a negative curvature in DFT, and was followed down on both sides. A lower path, or another reaction altogether, may exist. Any barrier between the gas and the path's start wasn't searched for in DFT.", "clusters": "A value “on a cluster” is the slab's in HSE06-D3(BJ), plus the named method's less HSE06-D3(BJ)'s on H14Ge6S, which is cut from each structure around the reacting atoms, with H on its 10 cut bonds. A gas is its own cluster. Those runs are our DFT code's, all-electron and scalar-relativistic, with the functionals in x2c-TZVPPall with added diffuse functions, and with no counterpoise correction. CCSD(T) is on restricted Hartree–Fock orbitals, with a frozen core and frozen natural orbitals, in x2c-TZVPPall, and MP2 adds the step to x2c-QZVPPall with diffuse functions, without extrapolating. Whatever the cluster leaves out, such as most of a molecule's binding by dispersion, stays the hybrid's. As a test of the cut, the change from r²SCAN+rVV10 to HSE06-D3(BJ) in the barrier differs by 0.04 eV between cluster and slab, or 10% of that value.", "zero_point_terms": "They are harmonic, from the vibrations of 11 atoms at and around the reacting bonds, with all the others held. Each is for r²SCAN+rVV10's own states, and needn't suit a method whose value is between others.", "warnings": "The optimiser's points go through the program's interface for dynamics, which can warn of a trajectory's energy whenever the search jumps to an unrelated structure. A real change of electronic state at a given structure shows against its single point, and is then listed as a doubt."}, "known_errors": ["This sort of step missed our check against measurements. Against 3 measured activation energies of hydrides' and HCl's sticking on Si(001) and Ge(001), with zero-point terms added and the lowest of our mechanisms for each, r²SCAN+rVV10 was off by 0.33 eV on average (98% of their mean size), and too low in each. On the same structures the error was 0.26 eV (77%) in HSE06-D3(BJ), 0.21 eV (62%) in rev-vdW-DF2, 0.19 eV (57%) in RPBE. An apparent activation energy of sticking is only a rough measure of the saddle's energy from the gas.", "In 94 random steps of this kind, a second search with two to four times the tries found a path more than 0.1 eV lower, or one with no barrier, in 6, where barriers averaged 1.0 eV. Six slower ones hadn't ended, and neither search can find a mechanism that wasn't among its routes.", "On our structures, mostly of non-metals, VASP's single points repeated 133 of r²SCAN+rVV10's barriers to 0.008 eV on average (1% of their mean size), and 159 reaction energies to 0.012 eV (1%). A finer k-mesh moved such values by under 0.01 eV on average (under 1%), and by 0.17 eV at most.", "Energies are electronic ones, extrapolated to no smearing, with no zero-point, thermal or entropy terms and no spin–orbit coupling. They hold for this slab and coverage, and the slab's size wasn't varied for this case."], "reacting_bonds": {"site_and_mechanism": "SH goes to a surface Ge atom and H to the other", "bonds_to_form": ["S83–Ge4", "H84–Ge8"], "bonds_to_break": ["S83–H84"]}, "outcome": "One saddle was found on the path.", "values": [{"quantity": "barrier", "definition": "The energy of the saddle less that of the adsorbed complex. The path itself starts 0.05 eV above the latter, and no barrier between those two was calculated.", "eV": {"r²SCAN+rVV10": 0.4, "CCSD(T) on a cluster": 0.6, "HSE06-D3(BJ)": 0.51, "rev-vdW-DF2": 0.51, "RPBE": 0.47, "ωB97M-V on a cluster": 0.72}, "agreement": "The slab's 3 methods with dispersion span 0.11 eV, or 27% of r²SCAN+rVV10's value.", "zero_point_term_to_add_eV": {"r²SCAN+rVV10": -0.09}}, {"quantity": "saddle's energy from the gas", "definition": "The energy of the saddle less that of the reactants apart. It's negative where the saddle lies below the gas's level.", "eV": {"r²SCAN+rVV10": -0.32, "CCSD(T) on a cluster": -0.11, "HSE06-D3(BJ)": -0.3, "rev-vdW-DF2": -0.11, "RPBE": 0.37, "ωB97M-V on a cluster": -0.05}, "agreement": "The slab's 3 methods with dispersion agree on the sign, and span 0.21 eV, or 66% of r²SCAN+rVV10's value. RPBE, without dispersion, has the opposite sign to r²SCAN+rVV10.", "zero_point_term_to_add_eV": {"r²SCAN+rVV10": -0.02}}, {"quantity": "reverse barrier", "definition": "The energy of the saddle less that of the path's end.", "eV": {"r²SCAN+rVV10": 1.54, "CCSD(T) on a cluster": 1.8, "HSE06-D3(BJ)": 1.62, "rev-vdW-DF2": 1.34, "RPBE": 1.39, "ωB97M-V on a cluster": 1.88}, "agreement": "The slab's 3 methods with dispersion span 0.28 eV, or 18% of r²SCAN+rVV10's value.", "zero_point_term_to_add_eV": {"r²SCAN+rVV10": -0.07}}, {"quantity": "adsorption energy", "definition": "The energy of the adsorbed complex less that of the reactants apart. It's negative where the gas binds. In that state Ge4–S83 formed already, though none of the step's bonds has parted. Only places near the reacting sites were searched.", "eV": {"r²SCAN+rVV10": -0.72, "CCSD(T) on a cluster": -0.71, "HSE06-D3(BJ)": -0.81, "rev-vdW-DF2": -0.61, "RPBE": -0.11, "ωB97M-V on a cluster": -0.76}, "agreement": "The slab's 3 methods with dispersion agree on the sign, and span 0.20 eV, or 28% of r²SCAN+rVV10's value. RPBE, without dispersion, has the same sign as r²SCAN+rVV10.", "zero_point_term_to_add_eV": {"r²SCAN+rVV10": 0.07}}, {"quantity": "reaction energy", "definition": "The energy of the path's end less that of the reactants apart. It's negative where the step releases energy. The product is the minimum in which this path ends, and may not be the lowest.", "eV": {"r²SCAN+rVV10": -1.86, "CCSD(T) on a cluster": -1.91, "HSE06-D3(BJ)": -1.92, "rev-vdW-DF2": -1.45, "RPBE": -1.03, "ωB97M-V on a cluster": -1.93}, "agreement": "The slab's 3 methods with dispersion agree on the sign, and span 0.47 eV, or 25% of r²SCAN+rVV10's value. RPBE, without dispersion, has the same sign as r²SCAN+rVV10.", "zero_point_term_to_add_eV": {"r²SCAN+rVV10": 0.05}}], "rate_constants": {"about": "log₁₀ of rates in s⁻¹ over one saddle at one site, by harmonic transition-state theory. Each takes its method's energies, and r²SCAN+rVV10's quantum vibrations of the atoms that the zero-point terms cover, with those under 50 cm⁻¹ raised to that. The spread is that of the methods with dispersion. It isn't the whole error, since tunnelling, other paths, anharmonic motion and the other atoms' entropy are left out. None is given where a barrier is too low for the theory, or from a molecule that the method binds by under 3kT. They haven't been checked against measurements, and aren't rates of growth or etching.", "tables": [{"of": "From the gas over the saddle. It's for a free site and an ideal gas at 1 Torr, and holds while adsorbed molecules mostly desorb again. None is given where they would mostly fill the site.", "rates": [{"celsius": 300, "log10_per_second": {"r²SCAN+rVV10": 4.7, "CCSD(T) on a cluster": 2.8, "HSE06-D3(BJ)": 4.5, "rev-vdW-DF2": 2.8, "RPBE": -1.4, "ωB97M-V on a cluster": 2.2}, "spread_in_decades": 2.5}, {"celsius": 400, "log10_per_second": {"r²SCAN+rVV10": 4.3, "CCSD(T) on a cluster": 2.7, "HSE06-D3(BJ)": 4.1, "rev-vdW-DF2": 2.6, "RPBE": -0.9, "ωB97M-V on a cluster": 2.2}, "spread_in_decades": 2.1}, {"celsius": 500, "log10_per_second": {"r²SCAN+rVV10": 4.0, "CCSD(T) on a cluster": 2.6, "HSE06-D3(BJ)": 3.8, "rev-vdW-DF2": 2.6, "RPBE": -0.5, "ωB97M-V on a cluster": 2.2}, "spread_in_decades": 1.8}]}, {"of": "From the adsorbed complex over the saddle. The molecule can desorb instead, so this doesn't rank gases by how readily they react.", "rates": [{"celsius": 300, "log10_per_second": {"r²SCAN+rVV10": 9.7, "CCSD(T) on a cluster": 7.9, "HSE06-D3(BJ)": 8.7, "rev-vdW-DF2": 8.7, "RPBE": null, "ωB97M-V on a cluster": 6.9}, "spread_in_decades": 2.8}, {"celsius": 400, "log10_per_second": {"r²SCAN+rVV10": 10.1, "CCSD(T) on a cluster": 8.6, "HSE06-D3(BJ)": 9.3, "rev-vdW-DF2": 9.3, "RPBE": null, "ωB97M-V on a cluster": 7.7}, "spread_in_decades": 2.4}, {"celsius": 500, "log10_per_second": {"r²SCAN+rVV10": 10.4, "CCSD(T) on a cluster": 9.1, "HSE06-D3(BJ)": 9.7, "rev-vdW-DF2": 9.7, "RPBE": null, "ωB97M-V on a cluster": 8.4}, "spread_in_decades": 2.0}]}, {"of": "Backwards from the path's end over the saddle.", "rates": [{"celsius": 300, "log10_per_second": {"r²SCAN+rVV10": -0.5, "CCSD(T) on a cluster": -2.8, "HSE06-D3(BJ)": -1.2, "rev-vdW-DF2": 1.2, "RPBE": 0.8, "ωB97M-V on a cluster": -3.5}, "spread_in_decades": 4.7}, {"celsius": 400, "log10_per_second": {"r²SCAN+rVV10": 1.5, "CCSD(T) on a cluster": -0.5, "HSE06-D3(BJ)": 0.8, "rev-vdW-DF2": 2.9, "RPBE": 2.5, "ωB97M-V on a cluster": -1.1}, "spread_in_decades": 4.0}, {"celsius": 500, "log10_per_second": {"r²SCAN+rVV10": 2.9, "CCSD(T) on a cluster": 1.2, "HSE06-D3(BJ)": 2.4, "rev-vdW-DF2": 4.2, "RPBE": 3.9, "ωB97M-V on a cluster": 0.7}, "spread_in_decades": 3.5}]}]}, "states": {"about": "All of these are r²SCAN+rVV10's, unless a key names another method. An atom's number is its place in the cell, and a bonded neighbour is any atom within about 1.3 times the sum of the covalent radii, which at a saddle can be a mere contact. Energies count from the surface before the step, with any arriving gas far away. An imaginary wavenumber is from DFT's curvature along a direction that the optimiser's model gave, so its size is a lower limit. Stiff vibrations are the harmonic ones above 1300 cm⁻¹, of the atoms around the reacting bonds alone. Bader's charges are left out where their basins were doubtful, and on a slab with covalent bonds between like atoms, where their signs can mislead. Löwdin's are on another scale, and are too positive by the electrons that their orbitals miss, as their mean shows. A slab's gap and edges are those of the whole thin slab at its k-points, surface states and underside included, so they aren't the material's own. Those points omit Γ, so they can overstate even the slab's gap, and serve only to compare states. Where a molecule has no bound empty level, its LUMO is a state of its box. The dipole is the whole cell's, and is positive where its positive end is on top.", "in_order": [{"state": "the surface before the step", "is": "a minimum", "stiff_vibrations_per_cm": [2015, 2043], "bonded_neighbours_Å": {"Ge4": "Ge8 2.43, Ge7 2.43, Ge16 2.43", "Ge8": "Ge4 2.43, Ge5 2.50, Ge20 2.57"}, "loewdin_charges_e": {"Ge4": 0.18, "Ge8": -0.08, "mean of all atoms": 0.03}, "gap_eV": {"r²SCAN+rVV10": 0.98, "HSE06-D3(BJ)": 1.33}, "band_edges_from_the_vacuum_eV": {"r²SCAN+rVV10": {"highest_filled": -5.0, "lowest_empty": -4.02}, "HSE06-D3(BJ)": {"highest_filled": -5.14, "lowest_empty": -3.81}}, "dipole_e_Å": -0.06}, {"state": "the arriving gas", "is": "a molecule of H₂S", "lengths_Å": {"S83–H84": 1.34}, "stiff_vibrations_per_cm": [2704, 2718], "bonded_neighbours_Å": {"S83": "H84 1.34, H85 1.34", "H84": "S83 1.34"}, "loewdin_charges_e": {"S83": -0.18, "H84": 0.17, "mean of all atoms": 0.05}, "homo_lumo_gap_eV": {"r²SCAN+rVV10": 6.17, "HSE06-D3(BJ)": 6.45}}, {"state": "the adsorbed complex", "is": "a minimum off the path, the lowest that was found with the gas whole, which may lie at another site", "energy_eV": -0.72, "lengths_Å": {"S83–H84": 1.36, "S83–Ge4": 2.51, "H85–H73": 1.78}, "stiff_vibrations_per_cm": [1986, 2032, 2432, 2462], "bonded_neighbours_Å": {"Ge4": "Ge7 2.45, Ge16 2.46, Ge8 2.48, S83 2.51", "H73": "Ge1 1.56", "S83": "H84 1.36, H85 1.36, Ge4 2.51", "H84": "S83 1.36", "H85": "S83 1.36"}, "loewdin_charges_e": {"Ge4": 0.15, "H73": -0.07, "S83": 0.11, "H84": 0.17, "H85": 0.16, "mean of all atoms": 0.03}, "gap_eV": {"r²SCAN+rVV10": 1.86, "HSE06-D3(BJ)": 2.22}, "dipole_e_Å": 0.16}, {"state": "the path's start", "is": "a minimum", "energy_eV": -0.67, "lengths_Å": {"S83–Ge4": 2.56, "H84–Ge8": 3.3, "S83–H84": 1.35}}, {"state": "the saddle", "is": "a saddle", "energy_eV": -0.32, "lengths_Å": {"S83–Ge4": 2.41, "H84–Ge8": 1.9, "S83–H84": 1.65}, "angles_deg": {"H84–S83–Ge4": 72, "S83–H84–Ge8": 131}, "imaginary_wavenumber_per_cm": 817, "stiff_vibrations_per_cm": [1993, 2034, 2629], "bonded_neighbours_Å": {"Ge4": "S83 2.41, Ge16 2.42, Ge7 2.44, Ge8 2.45", "Ge8": "H84 1.90, Ge4 2.45, Ge5 2.47, Ge20 2.47", "S83": "H85 1.35, H84 1.65, Ge4 2.41", "H84": "S83 1.65, Ge8 1.90"}, "loewdin_charges_e": {"Ge4": 0.17, "Ge8": -0.13, "S83": -0.02, "H84": 0.09, "mean of all atoms": 0.03}, "gap_eV": {"r²SCAN+rVV10": 1.92, "HSE06-D3(BJ)": 2.3}, "dipole_e_Å": 0.04}, {"state": "the path's end", "is": "a minimum", "energy_eV": -1.86, "lengths_Å": {"S83–Ge4": 2.26, "H84–Ge8": 1.54, "S83–H84": 4.05}, "stiff_vibrations_per_cm": [2030, 2040, 2048, 2662], "bonded_neighbours_Å": {"Ge4": "S83 2.26, Ge7 2.43, Ge8 2.43, Ge16 2.45", "Ge8": "H84 1.54, Ge20 2.43, Ge4 2.43, Ge5 2.43", "S83": "H85 1.34, Ge4 2.26", "H84": "Ge8 1.54"}, "loewdin_charges_e": {"Ge4": 0.21, "Ge8": 0.08, "S83": -0.23, "H84": -0.02, "mean of all atoms": 0.03}, "gap_eV": {"r²SCAN+rVV10": 2.11, "HSE06-D3(BJ)": 2.47}, "dipole_e_Å": -0.11}]}, "structures": {"about": "Positions in Å of the reacting groups and the atoms that hold them, with the vacuum along +z. The slab is periodic in its plane, so two bonded atoms may be printed a cell apart. The minima and saddles are r²SCAN+rVV10's.", "the path's start": "Ge4 2.15 4.51 14.97; Ge5 5.90 4.33 15.20; Ge7 0.00 5.65 15.16; Ge8 4.05 5.96 15.61; Ge16 2.00 2.81 13.20; Ge20 4.00 7.00 13.33; S83 1.92 3.06 17.07; H84 2.76 3.84 17.78; H85 2.90 2.16 16.78", "the saddle": "Ge4 2.07 4.40 14.94; Ge5 5.91 4.30 15.17; Ge7 -0.02 5.64 15.15; Ge8 3.99 5.83 15.40; Ge16 1.98 2.73 13.19; Ge20 4.04 7.10 13.29; S83 2.35 3.76 17.25; H84 3.23 5.13 16.99; H85 3.47 3.05 17.05", "the path's end": "Ge4 2.00 4.31 15.18; Ge5 5.99 4.27 15.19; Ge7 -0.02 5.67 15.19; Ge8 4.01 5.68 15.19; Ge16 2.00 2.82 13.24; Ge20 4.00 7.09 13.20; S83 1.92 3.16 17.12; H84 4.00 6.57 16.45; H85 3.23 2.85 17.12"}, "run_times": ["relaxations with the learned potential PET-MAD and D3(BJ) (82 atoms): 18 s on 8 vCPUs (Intel Xeon).", "search for the step's paths with the learned potential PET-MAD and D3(BJ) (85 atoms): 1,613 s on 16 vCPUs (AMD EPYC).", "r²SCAN+rVV10 relaxation in our DFT code, with the learned potential PET-MAD choosing the steps, 4 runs (82 to 85 atoms): 53 to 113 s each on 16 vCPUs (AMD EPYC, Intel Xeon).", "r²SCAN+rVV10 single point in our DFT code, with a search for lower electronic states, 7 runs (82 to 85 atoms): 88 to 145 s each on 16 vCPUs (AMD EPYC).", "r²SCAN+rVV10 relaxation of a molecule in our DFT code, with the learned potential PET-MAD choosing the steps (3 atoms): 16 s on 8 vCPUs (AMD EPYC).", "r²SCAN+rVV10 single point of a molecule in our DFT code, with a search for lower electronic states (3 atoms): 17 s on 8 vCPUs (AMD EPYC).", "r²SCAN+rVV10 search for saddles and their ends in our DFT code, with the learned potential PET-MAD choosing the steps (85 atoms): 545 s on 16 vCPUs (AMD EPYC).", "rev-vdW-DF2 single point of a molecule in our DFT code, with a search for lower electronic states (3 atoms): 11 s on 8 vCPUs (AMD EPYC).", "RPBE single point of a molecule in our DFT code, with a search for lower electronic states (3 atoms): 8 s on 8 vCPUs (AMD EPYC).", "HSE06-D3(BJ) single point of a molecule in our DFT code, with a search for lower electronic states (3 atoms): 14 s on 8 vCPUs (AMD EPYC).", "rev-vdW-DF2 single point in our DFT code, with a search for lower electronic states (82 atoms): 96 s on 16 vCPUs (AMD EPYC).", "RPBE single point in our DFT code, with a search for lower electronic states (82 atoms): 79 s on 16 vCPUs (AMD EPYC).", "HSE06-D3(BJ) single point in our DFT code, with a search for lower electronic states (82 atoms): 23 s on one H200.", "rev-vdW-DF2 single points on 3 structures in our DFT code, with a search for lower electronic states (85 atoms): 212 s on 16 vCPUs (AMD EPYC).", "RPBE single points on 3 structures in our DFT code, with a search for lower electronic states (85 atoms): 179 s on 16 vCPUs (AMD EPYC).", "HSE06-D3(BJ) single points on 3 structures in our DFT code, with a search for lower electronic states (85 atoms): 67 s on one H200.", "r²SCAN+rVV10 force constants by finite differences in our DFT code, 4 runs (82 to 85 atoms): 478 to 721 s each on 16 vCPUs (AMD EPYC).", "r²SCAN+rVV10 force constants by finite differences in our DFT code (3 atoms): 31 s on 8 vCPUs (AMD EPYC).", "single points of a molecule or a capped cluster in HSE06-D3(BJ), ωB97M-V, r²SCAN+rVV10, in a triple-zeta basis, in our DFT code, 5 runs (3 to 21 atoms): 4 to 23 s each on 8 vCPUs (AMD EPYC).", "CCSD(T) of a molecule or a capped cluster in a triple-zeta basis, with MP2 in a quadruple-zeta one, in our DFT code, 4 runs (18 to 21 atoms): 44 to 74 s each on 32 vCPUs (AMD EPYC).", "CCSD(T) of a molecule or a capped cluster in a triple-zeta basis, with MP2 in a quadruple-zeta one, in our DFT code (3 atoms): 5 s on 8 vCPUs (AMD EPYC)."]}